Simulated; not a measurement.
{"formula": "Ra2NbMoO6", "space_group": "Fm-3m", "property": "altermagnetism and spin splitting", "method": {"name": "r²SCAN+U (U = 2.7 eV on Mo)", "program": "dft", "known_error": "Its classing of a given order agreed with a second analysis for all 137 antiferromagnets in our tests, so it is as sure as the calculated order and structure."}, "notes": ["These values belong to the calculated collinear order, which may well not be the real one, and another order would have others.", "The values leave out spin–orbit coupling.", "The remaining notes are on the crystal's structure and ground state.", "Nearly all the compounds of Ra from which the hull is built are copies of like elements' compounds, so a missing competing phase is likelier than usual.", "The gap in r²SCAN+U may be too narrow, but a U on Mo or W can also open a gap in a crystal that is really a metal.", "r²SCAN+U can choose the wrong magnetic order, or give one to a crystal that really has none."], "caution": "The crystal's structure or ground state is in some doubt; see the notes after the results.", "structure": {"cell": {"a": 8.322}, "sites": [["Ra", "8c", 0.25, 0.25, 0.25], ["Nb", "4a", 0, 0, 0], ["Mo", "4b", 0.5, 0.5, 0.5], ["O", "24e", 0.2416, 0, 0]], "relaxed_in": "r²SCAN+U (U = 2.7 eV on Mo)", "starting_structure": "a guess, made by putting other elements into another crystal's structure, with its cell estimated from like compounds, by learned potentials and a fit to DFT's volumes"}, "values": {"is_altermagnet": false, "largest_spin_moment_within_a_sphere_μB": 1.71}, "ground_state": {"method": "r²SCAN+U", "program": "dft", "energy_above_hull_meV_per_atom": 0, "magnetic_order": "antiferromagnetic"}, "notes_on_the_results": {"notes": ["In the calculated order, spins are opposed in 2/3 of the Mo–Mo pairs at 5.88 Å and in none at 8.32 Å. The real crystal's pattern can be another.", "It isn't an altermagnet, since a translation takes one spin's atoms to the other's, which makes the two spins' bands the same at every k-point. None of the orders that were searched is one.", "The remaining notes are on the crystal's structure and ground state.", "The lowest calculated mixture of competing phases rests on the fitted energy of Mo, with which that metal's compounds are usually off by 0.1 eV for each of its atoms, and seldom by over 0.3. Alloys and other metal-rich compounds of Mo are left out in r²SCAN+U, and one of them might lower the mixture."]}}